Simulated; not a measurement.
{"formula": "Ag5SeF2", "space_group": "Cm", "property": "orbital make-up of the electronic states", "method": {"name": "r²SCAN, with Löwdin's projections of the states", "program": "our DFT code", "known_error": "In our tests on 61 crystals, our DFT code and VASP agreed within 0.05 eV on a centre and 1 point on a share nine times in ten, but another choice of orbitals often changes a share by 10 to 60% of itself, and typically moves a centre by 0.1 eV, or by 0.3 for an early metal's d and 0.7 for a metal's p."}, "notes": ["Our DFT code projects the states on free atoms' orbitals, made orthogonal by Löwdin's method, and our own script averages over energy, so counts and shares are approximate.", "A shell's centre is the mean energy of the middle 80% of its filled states, over all its element's atoms, and its marks are the means around their 10% and 90% points. Its count includes its share of the bonds, so a formally empty shell has one too.", "What a shell has below the lowest energy that is counted, as in the 2s bands of N, O and F, is left out, so its count can be short.", "Energies are from the Fermi level, and states are counted down to −12 eV. A shell may have gaps between its marks, so its centre is a mean and needn't be a level. Weight in a distant band can pull a mark far out, and the centre too.", "Densities of states are of both spins, and are converged to about 5%, except beside narrow peaks and in dips. Those at the Fermi level are averaged over about 0.1 eV, so beside a steep edge they take in its tail.", "These states are calculated without spin–orbit coupling, which would split Se 4p."], "caution": "Some of these results are doubtful; see the notes after them.", "structure": {"cell": {"a": 6.294, "b": 8.029, "c": 5.631, "beta": 107.8}, "sites": [["Ag", "2a", 0, 0, 0], ["Ag", "2a", 0.1612, 0, 0.5173], ["Ag", "2a", 0.5663, 0, 0.9755], ["Ag", "4b", 0.342, 0.2614, 0.3013], ["Se", "2a", 0.6203, 0, 0.4962], ["F", "4b", 0.2429, 0.1757, 0.8642]], "relaxed_in": "r²SCAN", "starting_structure": "a calculated one from the Alexandria database"}, "values": {"filled_shells": {"Ag 4d": {"electrons_per_atom": 9.9, "centre_eV": -3.99, "lower_mark_eV": -5.6, "upper_mark_eV": -2.5}, "Se 4p": {"electrons_per_atom": 4.7, "centre_eV": -3.51, "lower_mark_eV": -6.0, "upper_mark_eV": -1.2}, "F 2p": {"electrons_per_atom": 5.7, "centre_eV": -4.66, "lower_mark_eV": -6.2, "upper_mark_eV": -2.3}}, "states_at_the_fermi_level_per_eV_per_atom": 0.2, "mean_states_per_eV_per_atom_in_ranges_from_the_fermi_level": {"−1.5 to 0 eV": 0.17, "−0.3 to 0 eV": 0.16, "0 to 0.3 eV": 0.19, "0 to 1.5 eV": 0.12}, "shares_at_the_fermi_level_percent": {"Se 4p": 29, "Ag 4d": 15, "F 2p": 7, "the rest": 49}, "states_at_the_fermi_level_per_eV_per_atom_of_its_element": {"Ag 4d": 0.047, "Se 4p": 0.45, "F 2p": 0.056}}, "ground_state": {"method": "r²SCAN", "program": "our DFT code", "energy_above_hull_meV_per_atom": 76, "magnetic_order": "none"}, "notes_on_the_results": {"notes": ["Within 1.5 eV of the Fermi level the density of states, per eV and atom and averaged over about 0.1 eV, is highest (0.53) at the lower end of that range. Unaveraged, it is under 0.002, as in a gap or a very light band, from about +0.82 to +1.07 eV.", "The rest of the states lies in shells that aren't named, such as most elements' outer s, or in no orbital, as between the atoms. At the Fermi level it is so large that the named shells are a poor description. Most metals' empty p shells aren't projected on, so their neighbours' counts and shares take in part of that weight.", "The remaining notes are on the crystal's structure and ground state.", "The crystal's relaxation began in space group P1 with 8 atoms in the primitive cell, and ended within 0.03 Å of the higher symmetry of space group Cm."]}, "run_times": {"this_property": ["Our DFT code, r²SCAN single point with density of states (8 atoms, 448 k-points, 2,352-point k-mesh for the density of states): 83 s on 16 vCPUs (AMD EPYC)."]}}